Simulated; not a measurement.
{"formula": "MnRhAs", "space_group": "P-62m", "property": "phonon-limited electrical resistivity", "method": {"name": "Harmonic phonons and their coupling to each spin's electrons by linear response in PBEsol, without spin–orbit coupling, and then the Boltzmann equation with the spins held in the ground state's order, whose result our own script scales to the converged plasma energies", "program": "dft", "known_error": "It leaves out magnons and disorder of the spins, and in our tests it gave 0.24 to 0.79 times the measured resistivities of seven magnets that are ordered at 300 K, and Fe's current a polarisation of 21%, against 77% measured in a film (arXiv:2412.20531)."}, "notes": ["The mesh of phonons stands for a supercell 13 Å wide.", "Magnons and disorder of the spins are left out. They add to the resistivity and mix the two spins' currents, the more so the nearer the ordering temperature is, which isn't calculated here.", "A magnet's phonons are interpolated plainly, with no correction from the mesh for the Fermi surface, which can put λ a fifth or more off.", "These numbers are for spins that are held in order, which can itself make directions differ. If the real crystal orders only below 300 K, or not at all, then at 300 K its current isn't polarised, and any disordered moments may scatter more than the phonons do.", "It's in PBEsol since the DFT code's linear response in r²SCAN doesn't take magnets.", "The remaining notes are on the crystal's structure and ground state.", "r²SCAN can give a metal moments that are too large, or that the real one lacks, and can choose the wrong order.", "r²SCAN's large moments on Mn made several metals' volumes over 5% too large in our tests."], "caution": "Some of these results are doubtful; see the notes after them.", "values": {"resistivity_300K_microohm_cm": 160, "resistivity_by_axis_300K_microohm_cm": {"a": 160, "c": 170}, "current_weighted_mean_free_path_300K_nm": 2.0, "size_of_the_currents_spin_polarisation_percent": 0, "carriers_by_spin": {"each": {"plasma_energy_eV": 1.5, "states_at_fermi_level_per_eV_per_atom": 0.33, "electron_phonon_coupling_lambda": 0.68, "transport_electron_phonon_coupling": 0.65}}}, "structure": {"cell": {"a": 6.473, "c": 3.723}, "sites": [["Mn", "3f", 0.4104, 0, 0], ["Rh", "3g", 0.7466, 0, 0.5], ["As", "1a", 0, 0, 0], ["As", "2d", "1/3", "2/3", 0.5]], "relaxed_in": "r²SCAN", "starting_structure": "a measured one from the Crystallography Open Database"}, "measured": ["The measured Néel temperature of its Mn atoms is 238 K, by magnetisation and neutron diffraction (quoted by Balli et al., arXiv:1610.02058, 2016)."], "ground_state": {"method": "r²SCAN", "program": "dft", "energy_above_hull_meV_per_atom": 0, "magnetic_order": "antiferromagnetic"}, "notes_on_the_results": {"notes": ["The values aren't for the structure given, but for the one to which it relaxes again in PBEsol, where its volume is 5.0% smaller. The moments within its atoms' spheres are 15% below the ground state's.", "The resistivity that is given without an axis is the inverse of the conductivity's mean over directions, any mean free path is a mean too, and each plasma energy a root mean square. The mean free path is so short that a real crystal's resistivity would begin to saturate.", "The two spins conduct alike along every direction, so the current isn't polarised.", "Any mean free path isn't scaled to the converged plasma energies, and its convergence wasn't checked. With an eighth of the points on the mesh for the Fermi surface, the resistivity differs by up to 1%. For any spin that carries much of the current, the full mesh's density of states is within 3% of the converged one. The phonons' own mesh wasn't refined."]}, "run_times": {"this_property": ["PBEsol single point (18 atoms, 48 k-points, spin-polarised): 26 s on 4 vCPUs (AMD EPYC).", "PBEsol single point (18 atoms, 448 k-points, spin-polarised): 26 s on 16 vCPUs (AMD EPYC).", "PBEsol relaxation (18 atoms, 180 k-points, spin-polarised, 5 steps): 31 s on 16 vCPUs (AMD EPYC).", "PBEsol DFPT electron–phonon coupling with its ground state and Boltzmann resistivity (18 atoms, 6×6×6 k-mesh, 2×2×2 q-mesh, 14×14×14 fine k- and q-mesh, spin-polarised): 2.2 h on 60 vCPUs (AMD EPYC).", "Together these used 132 vCPU-hours."]}}